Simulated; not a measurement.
{"material": "amorphous SiO₂/largely crystalline HfO₂ with an oxide layer of 75% Sr and 25% Lu", "family": "dipole layers between amorphous silica and largely crystalline hafnia", "design": {"dopant": "Sr", "codopant": "Lu", "share": 25}, "added_cations_1e14_per_cm2": {"Lu": 1.81, "Sr": 5.44}, "method": "Learned potentials made this structure. NEP89 quenched the two films, and PET-MAD relaxed them, and then, with every mass set to 25 u, melted the middle of the stack at 5000 K, held it at 3200 K for 4.5 ps, cooled it to 1400 K in 9 ps and then to 100 K, and relaxed it. r²SCAN at 500 eV (PAW, Γ point, dipole correction) then relaxed it for up to 12 steps, towards 0.12 eV/Å. Atoms tagged 0 stayed where the potentials put them, and those tagged 2 moved as one body. The undoped stacks' and crystalline oxides' values were calculated beforehand in the DFT code, with the same PAW files. A threshold shift is the vacuum step of a blank, which is the same stack with a layer of HfO₂, less this stack's.", "check_against_measurements": "This method missed its check: for six elements, differences between mean shifts were 0.32 V off, where 0.25 was allowed and predicting no change gives 0.44. That supports a large change's direction, and not its size. The other quantities are unchecked. No measured shift was compared for Lu. Measured with Sr alone, in other stacks: the most negative of five caps of unknown dose (Kirsch et al., Applied Physics Letters, 2008), whose shifts were 0.25 to 0.6 V in size (Sivasubramani et al., VLSI Symposium 2007).", "limits": "There is no silicon channel, gate metal or fixed charge, and the layer was put at the interface by hand. The potentials have no explicit long-range electrostatics. PET-MAD's energies favour large dipoles more than r²SCAN's do, so it probably exaggerates differences between layers. The slab's free faces can set its gap. The melt's height is fixed by an assumed volume for each oxide, which the added thickness mostly repeats.", "note": "This is one small glass. Its step scatters from glass to glass by 0.6 to 1.2 V, depending on the layer, so only the mean of many is a prediction. A state's shares are as the DFT code divides it among the atoms, and another division would give other shares.", "zero_of_the_shifts": "The blank only adds HfO₂ to HfO₂, which should shift nothing, yet its vacuum step lies 0.26 ± 0.05 V from that of the stack with no layer, for an unknown cause. So the zero of these shifts is unsure by about that much, and those from the blank were mostly more negative than the measured ones.", "threshold_shift_of_all_cells_V": {"mean": -1.041, "standard_error": 0.085, "cells": 128, "mean_from_the_stack_with_no_layer": -0.776}, "r2SCAN": {"vacuum_step_hafnia_less_silica_eV": 0.615, "slab_gap_eV": 3.584, "highest_filled_state_shares": {"Si": 0.0, "O": 0.92, "Hf": 0.04, "Sr": 0.0, "Lu": 0.03}, "lowest_empty_state_shares": {"Si": 0.18, "O": 0.68, "Hf": 0.0, "Sr": 0.12, "Lu": 0.02}, "threshold_shift_V": -1.988, "largest_force_left_eV_per_angstrom": 0.537, "dopants": {"Lu": {"effective_coordination_number": 4.15, "oxygen_bond_angstrom": 2.123, "share_of_its_oxygens_on_Si": 0.44, "share_of_its_oxygens_on_Hf": 0.56}, "Sr": {"effective_coordination_number": 4.59, "oxygen_bond_angstrom": 2.51, "share_of_its_oxygens_on_Si": 0.53, "share_of_its_oxygens_on_Hf": 0.53}}, "Si_O_Si_bridges": 42, "oxygens_on_one_Si": 12, "O_O_bonds": 0}, "structure_from_the_learned_potentials": {"cell_angstrom": [10.5, 10.5, 29.0], "elements": "Si Si Si O Si O Si O O O O Si Si Si Si O O Si O Si Si O O Si O Si O O Si O O Si O Si O Si Si O Si Si Si O O O O O O O O Si O O O O Si O O O O O O O O O O O O O O O O O O Hf Hf O O O O O O O O O Hf O O O O O O O O Hf O O O Hf O Hf O O Hf O Hf Hf Hf O O O Hf O O Hf Hf O O Hf O O Hf Hf O O O Hf Hf O O Hf Hf O Hf O O O O Hf Hf O O Hf O O O O Sr Sr Sr O O Lu Sr O Lu O O Sr Sr O O", "tags": "10111100011101110101110110100110100001000111000001010100100100000101011121111211211122212221211122121122112222222211222211212111121121211212122111111111111111111", "positions_angstrom": [[2.59, 6.66, 12.797], [4.583, 10.281, 6.148], [4.483, 6.356, 10.525], [2.938, 0.894, 9.958], [10.124, 0.004, 16.262], [8.258, 3.962, 10.13], [7.96, 3.932, 8.534], [3.571, 0.845, 5.39], [2.392, 4.998, 7.652], [2.204, 5.063, 12.475], [5.742, 7.06, 9.671], [7.644, 5.379, 13.863], [2.43, 1.911, 5.907], [5.285, 0.987, 12.098], [4.382, 3.368, 10.284], [3.71, 0.522, 12.459], [4.439, 0.126, 7.751], [1.67, 3.878, 11.487], [9.932, 1.533, 7.406], [9.138, 5.001, 11.029], [2.414, 0.882, 11.518], [4.022, 6.938, 11.952], [4.771, 2.489, 8.929], [0.413, 8.88, 11.705], [5.038, 4.835, 10.448], [3.667, 1.329, 8.553], [3.134, 6.56, 9.688], [2.744, 3.464, 5.479], [8.448, 7.494, 6.705], [8.448, 6.447, 14.772], [6.092, 0.082, 11.066], [3.612, 7.319, 6.435], [6.199, 1.15, 13.411], [7.721, 10.218, 5.967], [0.664, 5.128, 5.786], [2.115, 6.365, 8.484], [6.062, 6.389, 8.174], [1.3, 10.254, 11.752], [2.249, 4.91, 6.027], [8.604, 1.15, 8.26], [9.87, 1.815, 5.803], [2.769, 3.719, 10.283], [0.22, 8.523, 10.096], [9.002, 6.474, 10.265], [9.361, 3.34, 5.465], [0.924, 1.578, 5.338], [7.606, 2.42, 8.075], [9.434, 7.773, 7.983], [8.337, 8.736, 5.664], [10.087, 7.261, 9.359], [4.711, 6.505, 7.313], [4.925, 2.544, 11.568], [7.852, 10.403, 7.579], [0.668, 1.263, 16.352], [9.651, 4.77, 6.209], [9.295, 4.494, 7.781], [0.663, 6.146, 9.05], [6.132, 10.405, 5.621], [3.072, 6.178, 5.379], [8.476, 5.287, 12.423], [4.128, 8.732, 5.849], [7.008, 7.414, 7.399], [8.808, 6.131, 5.874], [6.715, 4.896, 8.163], [2.352, 7.602, 7.445], [9.451, 9.198, 12.247], [8.712, 0.802, 5.223], [1.337, 7.639, 12.323], [2.51, 1.845, 7.534], [8.816, 0.728, 9.783], [6.102, 5.841, 13.725], [1.686, 2.306, 12.016], [8.634, 1.596, 23.703], [3.084, 6.809, 19.641], [8.255, 10.345, 19.572], [4.448, 3.303, 18.211], [5.244, 8.606, 16.166], [8.604, 3.347, 21.749], [4.353, 10.292, 18.18], [9.542, 7.089, 17.958], [0.95, 8.582, 23.777], [4.505, 8.564, 20.085], [7.21, 5.062, 19.77], [9.738, 5.175, 19.984], [4.759, 5.085, 22.233], [8.638, 8.589, 23.713], [8.602, 10.336, 21.757], [0.202, 5.054, 16.357], [5.879, 3.338, 21.937], [3.389, 1.589, 23.715], [8.607, 6.847, 21.748], [4.512, 1.543, 20.086], [0.634, 6.841, 21.948], [3.131, 3.343, 19.672], [1.992, 5.083, 19.86], [1.97, 8.548, 19.973], [3.39, 8.58, 23.703], [7.348, 6.838, 23.33], [2.0, 1.583, 19.977], [10.014, 5.093, 22.234], [6.983, 3.288, 17.914], [6.854, 6.834, 18.018], [7.343, 3.342, 23.329], [3.355, 6.818, 21.755], [8.254, 6.835, 19.555], [3.117, 10.313, 19.734], [10.014, 8.588, 22.246], [3.349, 10.342, 21.758], [3.35, 3.329, 21.75], [3.388, 5.076, 23.709], [10.015, 1.59, 22.242], [0.948, 1.591, 23.772], [0.945, 5.091, 23.767], [7.346, 10.34, 23.337], [5.662, 8.533, 18.296], [6.905, 10.3, 17.932], [0.627, 3.34, 21.951], [2.099, 10.336, 23.347], [6.199, 8.586, 23.761], [0.628, 10.338, 21.963], [8.253, 3.322, 19.602], [5.677, 5.055, 18.252], [6.193, 5.089, 23.759], [9.739, 8.678, 20.051], [8.635, 5.097, 23.7], [0.546, 5.006, 18.369], [5.663, 1.61, 18.24], [9.71, 3.232, 18.214], [7.199, 1.566, 19.786], [2.098, 6.832, 23.34], [0.547, 8.585, 18.521], [1.695, 10.296, 18.2], [4.758, 1.59, 22.239], [2.948, 6.863, 14.33], [6.196, 1.595, 23.762], [9.752, 1.467, 20.086], [7.198, 8.601, 19.803], [4.766, 8.584, 22.237], [0.605, 1.624, 18.529], [5.874, 10.339, 21.953], [9.02, 0.447, 15.186], [2.098, 3.336, 23.338], [5.88, 6.835, 21.938], [4.502, 5.106, 20.067], [7.719, 3.831, 14.36], [4.332, 6.852, 18.09], [8.598, 0.961, 12.251], [6.738, 10.291, 15.422], [9.332, 3.119, 15.883], [9.612, 10.437, 17.894], [1.558, 6.876, 18.093], [4.877, 6.732, 15.261], [7.482, 9.128, 9.957], [5.186, 1.427, 16.248], [10.054, 6.92, 15.895], [0.305, 9.007, 16.169], [1.705, 3.299, 18.137], [3.179, 10.443, 16.155], [5.418, 3.273, 14.688], [5.256, 5.026, 16.295], [0.13, 4.307, 11.123]]}, "structure_after_r2SCAN": {"cell_angstrom": [10.5, 10.5, 29.0], "elements": "Si Si Si O Si O Si O O O O Si Si Si Si O O Si O Si Si O O Si O Si O O Si O O Si O Si O Si Si O Si Si Si O O O O O O O O Si O O O O Si O O O O O O O O O O O O O O O O O O Hf Hf O O O O O O O O O Hf O O O O O O O O Hf O O O Hf O Hf O O Hf O Hf Hf Hf O O O Hf O O Hf Hf O O Hf O O Hf Hf O O O Hf Hf O O Hf Hf O Hf O O O O Hf Hf O O Hf O O O O Sr Sr Sr O O Lu Sr O Lu O O Sr Sr O O", "tags": "10111100011101110101110110100110100001000111000001010100100100000101011121111211211122212221211122121122112222222211222211212111121121211212122111111111111111111", "positions_angstrom": [[2.585, 6.606, 12.782], [4.583, 10.281, 6.148], [4.493, 6.323, 10.525], [2.868, 0.902, 9.93], [10.436, -0.346, 15.841], [8.259, 3.956, 10.124], [7.96, 3.932, 8.534], [3.571, 0.845, 5.39], [2.392, 4.998, 7.652], [2.156, 5.032, 12.427], [5.743, 7.032, 9.671], [7.755, 4.942, 13.685], [2.43, 1.911, 5.907], [5.273, 0.774, 11.767], [4.424, 3.331, 10.299], [3.725, 0.489, 12.411], [4.439, 0.126, 7.751], [1.682, 3.832, 11.435], [9.932, 1.533, 7.406], [9.21, 4.981, 10.952], [2.402, 0.85, 11.502], [4.022, 6.892, 11.958], [4.771, 2.489, 8.929], [0.404, 8.845, 11.705], [5.052, 4.803, 10.474], [3.667, 1.329, 8.553], [3.132, 6.525, 9.695], [2.744, 3.464, 5.479], [8.448, 7.494, 6.705], [8.632, 5.563, 14.871], [5.583, -0.074, 10.48], [3.612, 7.319, 6.435], [6.44, 0.65, 12.865], [7.721, 10.218, 5.967], [0.664, 5.128, 5.786], [2.115, 6.365, 8.484], [6.062, 6.389, 8.174], [1.284, 10.227, 11.776], [2.249, 4.91, 6.027], [8.604, 1.15, 8.26], [9.87, 1.815, 5.803], [2.814, 3.669, 10.282], [0.274, 8.505, 10.084], [9.018, 6.453, 10.206], [9.361, 3.34, 5.465], [0.924, 1.578, 5.338], [7.606, 2.42, 8.075], [9.434, 7.773, 7.983], [8.337, 8.736, 5.664], [10.107, 7.266, 9.342], [4.711, 6.505, 7.313], [5.009, 2.44, 11.523], [7.852, 10.403, 7.579], [1.105, 0.793, 15.923], [9.651, 4.77, 6.209], [9.295, 4.494, 7.781], [0.662, 6.135, 9.024], [6.132, 10.405, 5.621], [3.072, 6.178, 5.379], [8.711, 5.318, 12.391], [4.128, 8.732, 5.849], [7.008, 7.414, 7.399], [8.808, 6.131, 5.874], [6.715, 4.896, 8.163], [2.352, 7.602, 7.445], [9.409, 9.152, 12.17], [8.712, 0.802, 5.223], [1.33, 7.606, 12.332], [2.51, 1.845, 7.534], [8.797, 0.756, 9.794], [6.274, 5.543, 13.558], [1.666, 2.274, 12.004], [9.046, 1.108, 23.275], [3.49, 6.33, 19.201], [8.673, 9.867, 19.163], [4.883, 2.782, 17.798], [5.624, 8.157, 15.771], [9.016, 2.859, 21.32], [4.75, 9.816, 17.763], [9.918, 6.64, 17.548], [1.361, 8.094, 23.348], [4.906, 8.051, 19.637], [7.642, 4.546, 19.371], [10.163, 4.711, 19.557], [5.17, 4.596, 21.805], [9.049, 8.101, 23.284], [9.013, 9.848, 21.328], [0.626, 4.594, 15.963], [6.29, 2.85, 21.508], [3.8, 1.101, 23.287], [9.018, 6.359, 21.319], [4.913, 1.042, 19.659], [1.046, 6.353, 21.519], [3.546, 2.843, 19.25], [2.419, 4.597, 19.44], [2.361, 8.058, 19.554], [3.801, 8.092, 23.275], [7.76, 6.35, 22.901], [2.4, 1.089, 19.525], [10.426, 4.605, 21.806], [7.44, 2.8, 17.481], [7.222, 6.34, 17.67], [7.754, 2.854, 22.901], [3.766, 6.33, 21.327], [8.661, 6.349, 19.162], [3.496, 9.823, 19.31], [10.426, 8.1, 21.818], [3.76, 9.853, 21.33], [3.761, 2.841, 21.321], [3.799, 4.588, 23.281], [10.426, 1.102, 21.813], [1.359, 1.103, 23.343], [1.356, 4.602, 23.339], [7.757, 9.852, 22.909], [6.09, 8.07, 17.905], [7.314, 9.792, 17.496], [1.038, 2.852, 21.522], [2.51, 9.848, 22.918], [6.61, 8.098, 23.332], [1.039, 9.85, 21.535], [8.694, 2.811, 19.211], [6.117, 4.532, 17.871], [6.605, 4.601, 23.33], [10.145, 8.208, 19.623], [9.046, 4.609, 23.272], [0.988, 4.51, 17.956], [6.062, 1.078, 17.836], [10.147, 2.777, 17.809], [7.589, 1.076, 19.356], [2.509, 6.344, 22.912], [0.932, 8.104, 18.101], [2.085, 9.784, 17.756], [5.169, 1.102, 21.811], [2.945, 6.734, 14.319], [6.607, 1.107, 23.334], [10.152, 1.006, 19.656], [7.607, 8.133, 19.4], [5.177, 8.096, 21.808], [1.011, 1.157, 18.071], [6.285, 9.851, 21.524], [9.291, 0.3, 14.878], [2.51, 2.848, 22.91], [6.292, 6.346, 21.51], [4.919, 4.639, 19.619], [7.86, 3.294, 13.696], [4.689, 6.367, 17.568], [8.871, 1.162, 12.342], [7.097, 9.787, 14.945], [9.362, 2.943, 15.618], [9.992, 10.054, 17.481], [1.953, 6.404, 17.674], [4.953, 6.264, 15.205], [7.489, 9.19, 10.149], [5.59, 0.901, 15.816], [10.366, 6.42, 15.507], [0.452, 8.603, 15.651], [2.148, 2.821, 17.698], [3.54, 9.895, 15.716], [5.559, 2.753, 14.38], [5.696, 4.477, 15.926], [0.174, 4.238, 10.974]]}, "run_times": ["melt and quench of 2 cells with the learned potential PET-MAD, 64 runs (161 atoms): 2,335 to 5,266 s each on 4 vCPUs (AMD EPYC, Intel Xeon).", "r²SCAN relaxation, 128 runs (161 atoms): 110 to 1,275 s each on 16 vCPUs (AMD EPYC, Intel Xeon).", "HSE06 single point, 4 runs (161 atoms): 382 to 676 s each on 16 vCPUs (AMD EPYC)."]}